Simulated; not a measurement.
{"material": "amorphous SiO₂/largely crystalline HfO₂ with an oxide layer of 50% Be and 50% Ge", "family": "dipole layers between amorphous silica and largely crystalline hafnia", "design": {"dopant": "Be", "codopant": "Ge", "share": 50}, "added_cations_1e14_per_cm2": {"Be": 3.63, "Ge": 3.63}, "method": "Learned potentials made this structure. NEP89 quenched the two films, and PET-MAD relaxed them, and then, with every mass set to 25 u, melted the middle of the stack at 5000 K, held it at 3200 K for 4.5 ps, cooled it to 1400 K in 9 ps and then to 100 K, and relaxed it. r²SCAN at 500 eV (PAW, Γ point, dipole correction) then relaxed it for up to 12 steps, towards 0.12 eV/Å. Atoms tagged 0 stayed where the potentials put them, and those tagged 2 moved as one body. The undoped stacks' and crystalline oxides' values were calculated beforehand in the DFT code, with the same PAW files. A threshold shift is the vacuum step of a blank, which is the same stack with a layer of HfO₂, less this stack's.", "check_against_measurements": "This method missed its check: for six elements, differences between mean shifts were 0.32 V off, where 0.25 was allowed and predicting no change gives 0.44. That supports a large change's direction, and not its size. The other quantities are unchecked. No measured shift was compared for Be. No measured shift was compared for Ge.", "limits": "There is no silicon channel, gate metal or fixed charge, and the layer was put at the interface by hand. The potentials have no explicit long-range electrostatics. PET-MAD's energies favour large dipoles more than r²SCAN's do, so it probably exaggerates differences between layers. The slab's free faces can set its gap. The melt's height is fixed by an assumed volume for each oxide, which the added thickness mostly repeats.", "note": "This is one small glass. Its step scatters from glass to glass by 0.6 to 1.2 V, depending on the layer, so only the mean of many is a prediction. A state's shares are as the DFT code divides it among the atoms, and another division would give other shares.", "zero_of_the_shifts": "The blank only adds HfO₂ to HfO₂, which should shift nothing, yet its vacuum step lies 0.26 ± 0.05 V from that of the stack with no layer, for an unknown cause. So the zero of these shifts is unsure by about that much, and those from the blank were mostly more negative than the measured ones.", "threshold_shift_of_all_cells_V": {"mean": 0.158, "standard_error": 0.072, "cells": 126, "mean_from_the_stack_with_no_layer": 0.423}, "r2SCAN": {"vacuum_step_hafnia_less_silica_eV": -2.109, "slab_gap_eV": 4.023, "highest_filled_state_shares": {"Si": 0.01, "O": 0.95, "Hf": 0.03, "Be": 0.0, "Ge": 0.0}, "lowest_empty_state_shares": {"Si": 0.0, "O": 0.54, "Hf": 0.16, "Be": 0.01, "Ge": 0.29}, "threshold_shift_V": 0.268, "largest_force_left_eV_per_angstrom": 0.053, "dopants": {"Be": {"effective_coordination_number": 3.12, "oxygen_bond_angstrom": 1.566, "share_of_its_oxygens_on_Si": 0.46, "share_of_its_oxygens_on_Hf": 0.38}, "Ge": {"effective_coordination_number": 3.88, "oxygen_bond_angstrom": 1.747, "share_of_its_oxygens_on_Si": 0.07, "share_of_its_oxygens_on_Hf": 0.71}}, "Si_O_Si_bridges": 44, "oxygens_on_one_Si": 8, "O_O_bonds": 0}, "structure_from_the_learned_potentials": {"cell_angstrom": [10.5, 10.5, 28.0], "elements": "Si O O O O Si Si O O O Si O Si O O Si Si O Si Si O O O O O O O Si O O Si O O O O O O O Si O Si Si O O Si O Si O O O O Si O O O O Si O O O Si O O Si O O Si O O Si Si Si O O O O Hf O O Hf Hf O O O O O Hf O O O O O Hf O O O Hf O O O O O O Hf O O Hf Hf Hf O O O O O Hf O O Hf Hf Hf O O Hf O O Hf O O O O Hf Hf O O Hf O Hf O Hf Hf O Hf Hf O O O O Be Ge O O O Be O Be Ge Be Ge O Ge O O O O", "tags": "11111010010010001101010101001101001111001001101010010010000111100101101111211121121112111212112221221111212212122111111222222121212211222212222211111111111111111111", "positions_angstrom": [[6.988, 3.166, 12.387], [8.33, 8.348, 9.784], [1.706, 8.457, 10.747], [9.126, 8.638, 12.23], [8.223, 4.034, 12.98], [1.683, 9.349, 5.776], [9.126, 6.958, 9.453], [3.358, 4.165, 8.372], [4.925, 0.256, 5.533], [6.231, 6.714, 11.42], [9.61, 0.079, 5.96], [5.833, 0.377, 8.0], [3.077, 1.712, 11.297], [0.012, 7.313, 8.652], [5.95, 8.423, 5.204], [5.747, 9.278, 8.27], [8.326, 1.875, 9.919], [1.597, 2.325, 11.614], [7.364, 8.308, 6.048], [4.181, 3.656, 13.113], [2.105, 6.207, 7.619], [0.361, 4.444, 12.437], [8.967, 1.576, 5.782], [6.437, 1.978, 13.302], [4.511, 8.769, 7.325], [5.504, 8.839, 9.764], [7.072, 8.589, 7.631], [4.584, 9.181, 5.731], [9.785, 2.248, 10.536], [2.945, 0.113, 11.47], [1.116, 0.447, 8.081], [4.088, 2.183, 12.448], [8.209, 4.13, 6.472], [3.106, 8.949, 5.053], [9.341, 6.227, 13.53], [1.949, 6.539, 12.158], [8.179, 0.304, 10.401], [6.759, 9.233, 11.921], [8.014, 2.541, 6.704], [8.266, 6.064, 8.373], [8.239, 9.317, 11.064], [0.682, 6.831, 7.248], [0.907, 7.991, 6.169], [0.339, 0.1, 11.922], [5.646, 8.183, 11.222], [1.533, 2.036, 8.066], [0.097, 1.726, 11.853], [8.243, 2.182, 8.276], [1.598, 4.921, 10.072], [2.145, 10.183, 7.088], [6.48, 2.259, 6.296], [1.526, 10.001, 11.007], [10.131, 0.107, 7.518], [10.202, 5.732, 6.592], [5.673, 4.268, 12.541], [7.892, 6.78, 5.879], [8.597, 5.654, 6.823], [3.987, 2.076, 7.106], [8.492, 9.428, 5.64], [9.446, 6.31, 10.874], [1.676, 4.999, 11.702], [3.462, 6.603, 9.863], [7.242, 2.741, 10.826], [5.31, 1.259, 6.737], [0.48, 10.253, 5.082], [3.535, 2.041, 9.782], [3.064, 2.584, 8.304], [1.125, 0.038, 9.575], [4.127, 8.192, 11.827], [2.675, 5.5, 8.939], [2.861, 7.428, 11.16], [9.678, 4.528, 13.524], [3.966, 0.061, 19.282], [7.474, 2.498, 18.475], [2.094, 9.232, 21.134], [4.978, 6.467, 13.783], [5.978, 1.055, 15.034], [0.385, 7.568, 18.155], [9.092, 9.232, 21.132], [4.194, 9.275, 17.593], [2.063, 6.313, 18.78], [3.844, 8.906, 22.946], [3.48, 7.666, 18.556], [0.534, 2.616, 18.764], [0.391, 0.105, 19.299], [2.089, 1.259, 20.932], [9.371, 1.157, 15.007], [0.362, 5.298, 19.359], [3.762, 5.272, 19.355], [5.593, 3.98, 21.132], [5.546, 2.564, 16.665], [9.094, 3.984, 21.135], [5.381, 6.38, 18.805], [2.129, 5.0, 17.201], [3.842, 1.213, 22.886], [0.342, 6.465, 22.897], [3.844, 10.345, 21.416], [10.222, 4.176, 15.013], [7.343, 6.464, 22.892], [2.094, 3.984, 21.13], [0.823, 0.474, 14.936], [7.416, 10.464, 19.221], [3.828, 2.524, 18.496], [5.679, 1.458, 18.606], [0.346, 3.654, 22.945], [7.249, 5.566, 19.262], [5.592, 7.76, 22.522], [0.342, 10.347, 21.416], [7.276, 3.832, 16.804], [7.342, 3.654, 22.947], [9.752, 2.124, 16.787], [0.342, 8.908, 22.945], [9.09, 1.26, 20.935], [2.453, 10.466, 17.21], [3.862, 3.764, 16.727], [5.691, 0.113, 17.089], [3.086, 4.429, 12.251], [9.32, 1.25, 18.638], [9.129, 6.217, 18.867], [9.092, 7.76, 22.523], [9.094, 6.511, 20.938], [3.844, 6.464, 22.894], [5.592, 2.508, 22.522], [5.59, 1.259, 20.936], [0.342, 1.214, 22.888], [2.125, 1.336, 18.818], [7.341, 8.905, 22.946], [7.549, 5.466, 15.602], [5.59, 6.507, 20.938], [8.384, 8.047, 18.238], [9.093, 2.509, 22.521], [2.092, 7.761, 22.526], [9.42, 10.278, 17.042], [9.124, 4.713, 17.532], [0.343, 5.099, 21.423], [5.594, 9.23, 21.13], [3.844, 5.098, 21.421], [7.344, 1.213, 22.893], [0.368, 3.794, 16.952], [7.343, 5.096, 21.42], [2.092, 6.511, 20.941], [2.093, 2.509, 22.518], [7.344, 10.347, 21.419], [3.843, 3.655, 22.946], [7.677, 2.37, 15.503], [9.658, 7.686, 15.761], [5.897, 8.286, 18.407], [5.705, 5.897, 12.568], [9.771, 8.609, 17.245], [5.54, 9.63, 14.1], [4.317, 8.076, 15.996], [5.423, 5.038, 17.26], [7.096, 9.384, 13.663], [9.826, 2.035, 13.24], [7.204, 9.054, 18.583], [5.27, 7.944, 14.583], [9.383, 7.122, 12.138], [8.397, 6.792, 14.948], [2.067, 2.508, 16.5], [2.302, 0.912, 15.667], [3.889, 0.958, 15.039], [7.838, 10.484, 14.511], [7.163, 7.927, 14.451], [4.032, 3.786, 14.706]]}, "structure_after_r2SCAN": {"cell_angstrom": [10.5, 10.5, 28.0], "elements": "Si O O O O Si Si O O O Si O Si O O Si Si O Si Si O O O O O O O Si O O Si O O O O O O O Si O Si Si O O Si O Si O O O O Si O O O O Si O O O Si O O Si O O Si O O Si Si Si O O O O Hf O O Hf Hf O O O O O Hf O O O O O Hf O O O Hf O O O O O O Hf O O Hf Hf Hf O O O O O Hf O O Hf Hf Hf O O Hf O O Hf O O O O Hf Hf O O Hf O Hf O Hf Hf O Hf Hf O O O O Be Ge O O O Be O Be Ge Be Ge O Ge O O O O", "tags": "11111010010010001101010101001101001111001001101010010010000111100101101111211121121112111212112221221111212212122111111222222121212211222212222211111111111111111111", "positions_angstrom": [[7.124, 3.117, 12.324], [8.358, 8.314, 9.761], [1.74, 8.371, 10.833], [9.227, 8.577, 12.19], [8.326, 3.999, 12.955], [1.683, 9.349, 5.776], [9.141, 6.922, 9.443], [3.358, 4.165, 8.372], [4.925, 0.256, 5.533], [6.295, 6.652, 11.256], [9.61, 0.079, 5.96], [5.833, 0.377, 8.0], [3.174, 1.625, 11.238], [0.012, 7.313, 8.652], [5.95, 8.423, 5.204], [5.747, 9.278, 8.27], [8.411, 1.825, 9.879], [1.706, 2.255, 11.559], [7.364, 8.308, 6.048], [4.328, 3.561, 13.004], [2.105, 6.207, 7.619], [0.481, 4.346, 12.367], [8.967, 1.576, 5.782], [6.583, 1.917, 13.218], [4.511, 8.769, 7.325], [5.504, 8.868, 9.769], [7.072, 8.589, 7.631], [4.584, 9.181, 5.731], [9.893, 2.185, 10.448], [3.017, 0.03, 11.406], [1.116, 0.447, 8.081], [4.216, 2.084, 12.361], [8.209, 4.13, 6.472], [3.106, 8.949, 5.053], [9.516, 6.136, 13.448], [2.085, 6.445, 12.209], [8.256, 0.269, 10.404], [6.852, 9.139, 11.892], [8.014, 2.541, 6.704], [8.266, 6.064, 8.373], [8.32, 9.269, 11.041], [0.682, 6.831, 7.248], [0.907, 7.991, 6.169], [0.4, 0.061, 11.882], [5.716, 8.133, 11.172], [1.533, 2.036, 8.066], [0.198, 1.685, 11.772], [8.243, 2.182, 8.276], [1.616, 4.917, 10.065], [2.145, 10.183, 7.088], [6.48, 2.259, 6.296], [1.581, 9.928, 10.984], [10.131, 0.107, 7.518], [10.202, 5.732, 6.592], [5.797, 4.184, 12.409], [7.892, 6.78, 5.879], [8.597, 5.654, 6.823], [3.987, 2.076, 7.106], [8.492, 9.428, 5.64], [9.481, 6.241, 10.84], [1.795, 4.935, 11.681], [3.494, 6.58, 9.864], [7.366, 2.721, 10.772], [5.31, 1.259, 6.737], [0.48, 10.253, 5.082], [3.6, 1.989, 9.73], [3.064, 2.584, 8.304], [1.183, -0.076, 9.538], [4.222, 8.125, 11.847], [2.675, 5.5, 8.939], [2.938, 7.374, 11.197], [9.818, 4.427, 13.464], [4.246, -0.125, 19.088], [7.753, 2.326, 18.334], [2.401, 9.038, 20.92], [5.186, 6.328, 13.661], [6.195, 0.935, 14.92], [0.708, 7.407, 17.953], [9.4, 9.038, 20.919], [4.468, 9.1, 17.421], [2.375, 6.165, 18.58], [4.151, 8.712, 22.733], [3.817, 7.515, 18.471], [0.794, 2.437, 18.642], [0.68, -0.093, 19.086], [2.397, 1.066, 20.719], [9.577, 1.018, 14.876], [0.676, 5.137, 19.138], [4.06, 5.087, 19.138], [5.9, 3.787, 20.919], [5.809, 2.408, 16.546], [9.401, 3.79, 20.922], [5.682, 6.222, 18.61], [2.412, 4.846, 17.016], [4.15, 1.019, 22.673], [0.649, 6.272, 22.683], [4.152, 10.151, 21.202], [10.428, 4.098, 14.935], [7.651, 6.27, 22.678], [2.402, 3.79, 20.917], [1.061, 0.413, 14.733], [7.691, 10.274, 19.024], [4.111, 2.349, 18.382], [5.956, 1.284, 18.446], [0.653, 3.46, 22.732], [7.551, 5.398, 19.057], [5.9, 7.566, 22.309], [0.649, 10.153, 21.203], [7.538, 3.698, 16.694], [7.649, 3.46, 22.734], [10.042, 1.982, 16.63], [0.65, 8.714, 22.732], [9.398, 1.066, 20.722], [2.705, 10.264, 17.011], [4.121, 3.607, 16.617], [5.949, -0.056, 16.926], [3.221, 4.333, 12.151], [9.607, 1.103, 18.462], [9.43, 6.064, 18.668], [9.4, 7.566, 22.309], [9.402, 6.318, 20.725], [4.152, 6.27, 22.681], [5.9, 2.315, 22.308], [5.898, 1.065, 20.722], [0.65, 1.02, 22.675], [2.4, 1.169, 18.602], [7.648, 8.712, 22.733], [7.829, 5.395, 15.597], [5.898, 6.313, 20.725], [8.714, 7.912, 18.076], [9.4, 2.315, 22.308], [2.399, 7.567, 22.312], [9.68, 10.141, 16.863], [9.396, 4.503, 17.428], [0.651, 4.905, 21.21], [5.901, 9.037, 20.916], [4.151, 4.904, 21.207], [7.651, 1.019, 22.679], [0.64, 3.653, 16.83], [7.651, 4.902, 21.207], [2.399, 6.318, 20.728], [2.4, 2.315, 22.304], [7.652, 10.153, 21.205], [4.15, 3.461, 22.732], [7.932, 2.24, 15.388], [9.928, 7.616, 15.59], [6.22, 8.096, 18.116], [5.839, 5.799, 12.4], [10.101, 8.49, 17.091], [5.714, 9.493, 14.067], [4.432, 7.865, 15.857], [5.698, 4.869, 17.093], [7.26, 9.248, 13.598], [9.939, 2.031, 13.156], [7.5, 8.892, 18.334], [5.438, 7.793, 14.478], [9.502, 7.06, 12.09], [8.619, 6.716, 14.869], [2.328, 2.307, 16.452], [2.536, 0.763, 15.506], [4.123, 0.887, 14.907], [8.031, 10.37, 14.367], [7.337, 7.802, 14.396], [4.217, 3.683, 14.6]]}, "run_times": ["melt and quench of 2 cells with the learned potential PET-MAD, 64 runs (164 atoms): 3,076 to 6,267 s each on 4 vCPUs (AMD EPYC).", "r²SCAN relaxation, 128 runs (164 atoms): 103 to 547 s each on 16 vCPUs (AMD EPYC, Intel Xeon).", "HSE06 single point, 4 runs (164 atoms): 415 to 1,285 s each on 16 vCPUs (AMD EPYC, Intel Xeon)."]}